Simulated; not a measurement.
{"formula": "Ag3Pd3GaO8", "space_group": "C2/m", "property": "band gap", "method": {"name": "HSE06, without phonons or spin–orbit coupling", "program": "dft", "known_error": "In our one test on a magnet of a 4d or 5d metal HSE06's gap was about 2 eV wider than the measured one, and in 44 magnetic insulators of 3d metals it missed by 0.7 eV on average."}, "notes": ["Whether the gap is direct is judged in the zone of the magnetic cell, which is twice as large as the crystal's primitive cell and folds its bands.", "The remaining notes are on the crystal's structure and ground state.", "Without a U, r²SCAN can turn an insulating oxide or halide with moments into a metal.", "r²SCAN can give a metal moments that are too large, or that the real one lacks, and can choose the wrong order."], "caution": "Some of these results are doubtful; see the notes after them.", "structure": {"cell": {"a": 10.784, "b": 6.118, "c": 7.216, "beta": 119.88}, "sites": [["Ag", "2a", 0, 0, 0], ["Ag", "4e", 0.25, 0.25, 0], ["Pd", "2c", 0, 0, 0.5], ["Pd", "4f", 0.25, 0.25, 0.5], ["Ga", "2d", 0, 0.5, 0.5], ["O", "4i", 0.0992, 0, 0.3298], ["O", "4i", 0.3857, 0, 0.6435], ["O", "8j", 0.1296, 0.2486, 0.6682]], "relaxed_in": "r²SCAN", "starting_structure": "a calculated one from the Alexandria database"}, "values": {"band_gap_eV": 1.15, "gap_type": "indirect", "least_direct_gap_eV": 1.34, "sizes_of_the_largest_moments_within_atomic_spheres_μB": {"Pd": 0.59, "O": 0.15}}, "ground_state": {"method": "r²SCAN", "program": "dft", "energy_above_hull_meV_per_atom": 82, "band_gap_eV": 0.0, "magnetic_order": "antiferromagnetic"}, "notes_on_the_results": {"notes": ["HSE06 can hold up moments and open a false gap in a compound of a 4d or 5d metal that is really a metal, as many ruthenates and molybdates are.", "The structure was relaxed as a metal's, since r²SCAN leaves it no gap.", "The remaining notes are on the crystal's structure and ground state.", "In its magnetic order, a distortion strains the crystal by up to 1.0% and shifts atoms by up to 0.09 Å, which is averaged out in the structure that is given."]}, "run_times": {"this_property": ["HSE06 single point with band energies, 2 runs (30 atoms, 48 k-points, spin-polarised): 4.6 min (bands at 6 k-points) and 4.8 min (bands at 7 k-points) on 32 vCPUs (AMD EPYC)."]}}